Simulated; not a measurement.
{"material": "Ba(110) on MoC(10−10) (tungsten carbide structure)", "family": "metal films on conducting carbides and nitrides", "design": {"metal": "Ba(110)", "substrate": "MoC(10-10)"}, "interface": "Ba(110) on MoC(10−10) (tungsten carbide structure)", "metal_structure": "bcc", "model": "A clean film on a clean face, at 0 K. It is strained to a common cell with at least six of its atoms to a layer, and never to a smaller one or a multiple of that, even where the two lattices match, so it usually meets the face at many different sites. The work of adhesion is the work to part them, or twice the metal's surface energy if that is less. The contact angle follows from it by the Young–Dupré equation.", "method": "r²SCAN+rVV10 with PAW at 450 eV, in the DFT code. The learned potential PET-MAD searched for the face's reconstruction and the film's placing, and DFT relaxed the lowest that it found, with the ceramic's lower half held and the film's outer layers rigid. There is no dipole correction. Each material's crystal and surface energy, and an insulator's band edges, were calculated once beforehand, and aren't among this design's timed runs.", "check_against_measurements": {"summary": "The work of adhesion was compared with published wetting, mostly read at second hand (Samsonov 1980, Xiao 1996, Nicholas 1998, Frage 2002, and others). Nearly all is of liquid drops, whose works were divided by 0.78, the median ratio of the liquids' measured tensions to the calculated surface energies. Only six pairs on these crystals were scored, too few for a verdict. Changes between Ag, Cu, Co and Ni on TiN were 0.89 J/m² off, against 1.68 for predicting none. The one change of substrate was 2.7 J/m² off, against a single doubtful angle for Co on ZrN, so the least change is supported only for a change of metal. On TiN and TiC, Ag, Cu, Co and Sn came out 0.5 to 1.2 J/m² too high. Pairs that reacted in the laboratory or were disputed were left out, though some are allowed here, such as Co on TiC. The angle was not scored, and the height is unchecked. Those six are all on the rock salt structure. Two that were found later, Cu on Mo₂C and Ag on Ti₂SnC, were missed by 0.1 and 0.2 J/m². The second was calculated to wet fully, so its value is just twice silver's surface energy. The other structures are unchecked, as are films of Sb, Bi and compounds.", "properties": {"work of adhesion": {"bar": "missed, with an error in a change of 1.30 J/m² where at most 0.45 was allowed, on 4 independent changes where 8 were needed", "least_change_taken_as_resolved": "1.5 J/m²"}}}, "work_of_adhesion_J_per_m2": 0.8, "work_to_part_J_per_m2": 2.45, "work_to_part_before_sides_relax_J_per_m2": 2.73, "work_to_part_by_PET_MAD_J_per_m2": 2.22, "given_back_as_sides_relax_J_per_m2": {"film": 0.09, "ceramic": 0.19}, "contact_angle_degrees": 0, "metal_surface_energy_J_per_m2": 0.4, "ceramic_surface_energy_mean_of_both_faces_J_per_m2": 3.73, "first_layer_above_highest_ceramic_atom_angstrom": 2.32, "first_layer_to_nearest_ceramic_atom": {"Ba–Mo": {"least_angstrom": 3.09, "mean_angstrom": 3.28, "film_atoms": 6, "film_atoms_near_the_least": 4, "near_means_within_angstrom": 0.35}, "Ba–C": {"least_angstrom": 2.57, "mean_angstrom": 2.72, "film_atoms": 6, "film_atoms_near_the_least": 6, "near_means_within_angstrom": 0.35}}, "in_the_top_angstrom_of_a_cell_of_the_bare_face": "1 C and 1 Mo", "area_angstrom2": 106.3, "film_principal_strains": [0.0553, -0.0534], "angle_as_laid_between_film_shortest_in_plane_bond_and_face_shortest_repeat_degrees": 19.0, "k_mesh": [3, 2, 1], "crystals": ["MoC is indexed in P-6m2, with a = 2.906 Å, c = 2.815 Å, as DFT relaxed it. It started from the Materials Project's entry mp-2305, which PET-MAD relaxed first."], "structure_relaxed_by_PET_MAD": {"cell_angstrom": [[-2.906, -8.445, 0.0], [11.624, -2.815, 0.0], [0.0, 0.0, 32.782]], "elements": ["Mo", "Mo", "Mo", "Mo", "Mo", "Mo", "Mo", "Mo", "Mo", "Mo", "Mo", "Mo", "Mo", "C", "C", "C", "C", "C", "C", "C", "C", "C", "C", "C", "C", "C", "Mo", "Mo", "Mo", "Mo", "Mo", "Mo", "Mo", "Mo", "Mo", "Mo", "Mo", "Mo", "Mo", "C", "C", "C", "C", "C", "C", "C", "C", "C", "C", "C", "C", "C", "Mo", "Mo", "Mo", "Mo", "Mo", "Mo", "Mo", "Mo", "Mo", "Mo", "Mo", "Mo", "Mo", "C", "C", "C", "C", "C", "C", "C", "C", "C", "C", "C", "C", "C", "Mo", "Mo", "Mo", "Mo", "Mo", "Mo", "Mo", "Mo", "Mo", "Mo", "Mo", "Mo", "Mo", "C", "C", "C", "C", "C", "C", "C", "C", "C", "C", "C", "C", "C", "Ba", "Ba", "Ba", "Ba", "Ba", "Ba", "Ba", "Ba", "Ba", "Ba", "Ba", "Ba", "Ba", "Ba", "Ba", "Ba", "Ba", "Ba", "Ba", "Ba", "Ba", "Ba", "Ba", "Ba"], "positions_angstrom": [[7.27, -7.036, 5.885], [4.364, -7.036, 5.885], [1.458, -7.036, 5.885], [-1.448, -7.036, 5.885], [7.27, -4.221, 5.885], [4.364, -4.221, 5.885], [1.458, -4.221, 5.885], [-1.448, -4.221, 5.885], [4.364, -9.851, 5.885], [4.364, -1.406, 5.885], [1.458, -1.406, 5.885], [10.176, -4.221, 5.885], [7.27, -9.851, 5.885], [5.816, -5.629, 5.5], [2.91, -5.629, 5.5], [0.004, -5.629, 5.5], [8.722, -8.444, 5.5], [5.816, -2.814, 5.5], [2.91, -2.814, 5.5], [0.004, -2.814, 5.5], [8.722, -5.629, 5.5], [2.91, -8.444, 5.5], [0.004, -8.444, 5.5], [-2.902, -8.444, 5.5], [8.722, -2.814, 5.5], [5.816, -8.444, 5.5], [8.718, -8.445, 8.004], [5.812, -8.445, 8.004], [2.906, -8.445, 8.004], [0.0, -8.445, 8.004], [8.718, -5.63, 8.004], [5.812, -5.63, 8.004], [2.906, -5.63, 8.004], [0.0, -5.63, 8.004], [8.718, -2.815, 8.004], [5.812, -2.815, 8.004], [2.906, -2.815, 8.004], [0.0, -2.815, 8.004], [0.0, -0.0, 8.004], [7.265, -7.037, 8.832], [4.359, -7.037, 8.832], [1.453, -7.037, 8.832], [-1.453, -7.037, 8.832], [7.265, -4.222, 8.832], [4.359, -4.222, 8.832], [1.453, -4.222, 8.832], [-1.453, -4.222, 8.832], [4.359, -9.852, 8.832], [4.359, -1.408, 8.832], [1.453, -1.408, 8.832], [10.171, -4.222, 8.832], [7.265, -9.852, 8.832], [7.263, -8.448, 10.504], [4.358, -8.449, 10.511], [1.448, -8.443, 10.51], [-1.452, -8.447, 10.513], [7.264, -5.632, 10.498], [4.356, -5.633, 10.501], [1.452, -5.632, 10.509], [-1.453, -5.629, 10.503], [7.261, -2.813, 10.509], [4.358, -2.816, 10.506], [1.453, -2.817, 10.508], [10.17, -5.628, 10.511], [10.172, -2.819, 10.512], [5.812, -7.055, 11.339], [2.908, -7.038, 11.344], [-0.01, -7.044, 11.347], [8.721, -9.866, 11.348], [5.808, -4.222, 11.337], [2.906, -4.24, 11.348], [-0.0, -4.22, 11.353], [8.713, -7.039, 11.339], [2.888, -9.857, 11.336], [2.906, -1.407, 11.351], [0.011, -1.415, 11.339], [8.705, -4.225, 11.335], [5.821, -9.859, 11.33], [8.721, -8.441, 13.006], [5.82, -8.447, 13.082], [2.89, -8.445, 13.032], [-0.003, -8.442, 13.083], [8.691, -5.643, 13.048], [5.811, -5.643, 12.984], [2.916, -5.639, 13.083], [-0.024, -5.627, 13.031], [8.713, -2.818, 13.043], [5.793, -2.835, 13.073], [2.908, -2.835, 13.012], [0.017, -2.82, 13.07], [8.719, -11.263, 13.076], [7.265, -7.049, 13.818], [4.345, -7.07, 13.825], [1.45, -7.056, 13.749], [-1.441, -7.026, 13.834], [7.264, -4.227, 13.816], [4.344, -4.23, 13.8], [1.47, -4.231, 13.832], [10.152, -7.028, 13.816], [4.352, -9.865, 13.666], [4.368, -1.41, 13.833], [1.426, -1.41, 13.788], [10.176, -4.223, 13.676], [7.237, -9.882, 13.806], [8.414, -8.959, 16.048], [6.921, -13.293, 16.139], [11.357, -13.355, 16.061], [15.536, -12.422, 16.142], [12.543, -8.815, 16.087], [14.304, -16.821, 16.0], [7.766, -6.728, 20.115], [6.303, -10.926, 20.096], [10.639, -10.572, 20.055], [15.01, -10.023, 20.082], [9.186, -14.774, 20.123], [13.577, -14.286, 20.098], [9.2, -8.626, 23.74], [7.747, -12.848, 23.74], [12.106, -12.379, 23.74], [16.465, -11.91, 23.74], [13.559, -8.157, 23.74], [15.012, -16.132, 23.74], [7.747, -6.749, 27.282], [6.294, -10.971, 27.282], [10.653, -10.502, 27.282], [15.012, -10.033, 27.282], [9.2, -14.725, 27.282], [13.559, -14.256, 27.282]]}, "structure_relaxed_by_DFT": {"cell_angstrom": [[-2.906, -8.445, 0.0], [11.624, -2.815, 0.0], [0.0, 0.0, 32.782]], "elements": ["Mo", "Mo", "Mo", "Mo", "Mo", "Mo", "Mo", "Mo", "Mo", "Mo", "Mo", "Mo", "Mo", "C", "C", "C", "C", "C", "C", "C", "C", "C", "C", "C", "C", "C", "Mo", "Mo", "Mo", "Mo", "Mo", "Mo", "Mo", "Mo", "Mo", "Mo", "Mo", "Mo", "Mo", "C", "C", "C", "C", "C", "C", "C", "C", "C", "C", "C", "C", "C", "Mo", "Mo", "Mo", "Mo", "Mo", "Mo", "Mo", "Mo", "Mo", "Mo", "Mo", "Mo", "Mo", "C", "C", "C", "C", "C", "C", "C", "C", "C", "C", "C", "C", "C", "Mo", "Mo", "Mo", "Mo", "Mo", "Mo", "Mo", "Mo", "Mo", "Mo", "Mo", "Mo", "Mo", "C", "C", "C", "C", "C", "C", "C", "C", "C", "C", "C", "C", "C", "Ba", "Ba", "Ba", "Ba", "Ba", "Ba", "Ba", "Ba", "Ba", "Ba", "Ba", "Ba", "Ba", "Ba", "Ba", "Ba", "Ba", "Ba", "Ba", "Ba", "Ba", "Ba", "Ba", "Ba"], "positions_angstrom": [[7.27, -7.036, 5.885], [4.364, -7.036, 5.885], [1.458, -7.036, 5.885], [-1.448, -7.036, 5.885], [7.27, -4.221, 5.885], [4.364, -4.221, 5.885], [1.458, -4.221, 5.885], [-1.448, -4.221, 5.885], [4.364, -9.851, 5.885], [4.364, -1.406, 5.885], [1.458, -1.406, 5.885], [10.176, -4.221, 5.885], [7.27, -9.851, 5.885], [5.816, -5.629, 5.5], [2.91, -5.629, 5.5], [0.004, -5.629, 5.5], [8.722, -8.444, 5.5], [5.816, -2.814, 5.5], [2.91, -2.814, 5.5], [0.004, -2.814, 5.5], [8.722, -5.629, 5.5], [2.91, -8.444, 5.5], [0.004, -8.444, 5.5], [-2.902, -8.444, 5.5], [8.722, -2.814, 5.5], [5.816, -8.444, 5.5], [8.718, -8.445, 8.004], [5.812, -8.445, 8.004], [2.906, -8.445, 8.004], [0.0, -8.445, 8.004], [8.718, -5.63, 8.004], [5.812, -5.63, 8.004], [2.906, -5.63, 8.004], [0.0, -5.63, 8.004], [8.718, -2.815, 8.004], [5.812, -2.815, 8.004], [2.906, -2.815, 8.004], [0.0, -2.815, 8.004], [0.0, -0.0, 8.004], [7.265, -7.037, 8.832], [4.359, -7.037, 8.832], [1.453, -7.037, 8.832], [-1.453, -7.037, 8.832], [7.265, -4.222, 8.832], [4.359, -4.222, 8.832], [1.453, -4.222, 8.832], [-1.453, -4.222, 8.832], [4.359, -9.852, 8.832], [4.359, -1.408, 8.832], [1.453, -1.408, 8.832], [10.171, -4.222, 8.832], [7.265, -9.852, 8.832], [7.262, -8.446, 10.52], [4.358, -8.446, 10.524], [1.452, -8.445, 10.526], [-1.453, -8.446, 10.526], [7.266, -5.63, 10.519], [4.357, -5.631, 10.521], [1.454, -5.629, 10.521], [-1.451, -5.63, 10.517], [7.265, -2.815, 10.525], [4.36, -2.815, 10.523], [1.452, -2.815, 10.524], [10.172, -5.628, 10.523], [10.172, -2.816, 10.527], [5.811, -7.042, 11.354], [2.905, -7.038, 11.359], [-0.002, -7.037, 11.353], [8.719, -9.858, 11.355], [5.813, -4.223, 11.353], [2.907, -4.225, 11.356], [0.001, -4.219, 11.36], [8.718, -7.035, 11.348], [2.901, -9.851, 11.357], [2.908, -1.407, 11.364], [0.004, -1.409, 11.358], [8.715, -4.221, 11.358], [5.814, -9.856, 11.357], [8.725, -8.436, 12.996], [5.819, -8.441, 13.069], [2.895, -8.438, 13.029], [-0.0, -8.437, 13.064], [8.701, -5.639, 13.052], [5.819, -5.639, 12.993], [2.916, -5.631, 13.068], [-0.019, -5.623, 13.021], [8.714, -2.815, 13.041], [5.805, -2.822, 13.067], [2.913, -2.833, 13.013], [0.011, -2.819, 13.059], [8.721, -11.26, 13.06], [7.26, -7.041, 13.773], [4.354, -7.056, 13.798], [1.448, -7.037, 13.697], [-1.446, -7.013, 13.763], [7.27, -4.22, 13.792], [4.365, -4.225, 13.737], [1.472, -4.224, 13.793], [10.158, -7.031, 13.767], [4.358, -9.854, 13.667], [4.367, -1.4, 13.812], [1.448, -1.408, 13.747], [10.18, -4.23, 13.67], [7.256, -9.871, 13.776], [8.482, -8.784, 16.083], [6.985, -13.088, 16.205], [11.368, -13.314, 16.119], [15.588, -12.28, 16.179], [12.603, -8.8, 16.128], [14.312, -16.699, 16.069], [7.697, -6.754, 20.13], [6.248, -10.966, 20.137], [10.587, -10.592, 20.09], [14.962, -10.056, 20.143], [9.126, -14.801, 20.138], [13.524, -14.3, 20.126], [9.18, -8.651, 23.759], [7.727, -12.874, 23.759], [12.086, -12.404, 23.759], [16.444, -11.935, 23.759], [13.538, -8.182, 23.759], [14.992, -16.157, 23.759], [7.727, -6.774, 27.301], [6.274, -10.997, 27.301], [10.633, -10.528, 27.301], [14.992, -10.059, 27.301], [9.18, -14.75, 27.301], [13.539, -14.281, 27.301]]}, "work_of_adhesion_is_capped": "The calculated work to part is larger than the metal's own work of cohesion, so the work of adhesion is the latter. The work to part is the interface's, and a margin of under about 0.1 J/m² doesn't settle which would break first.", "run_times": ["search of a film's placings with PET-MAD (128 atoms): 128 s on 16 vCPUs (AMD EPYC).", "r²SCAN+rVV10 relaxation of a slab, 5 runs (24 to 128 atoms): 16 to 365 s each on 16 vCPUs (AMD EPYC, Intel Xeon)."]}